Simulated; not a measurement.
{"formula": "TmPO4", "space_group": "I4_1/amd", "property": "the optical frequencies, with the atoms that move in each", "method": {"name": "lattice dynamics at Γ, starting from the crystal as relaxed in HSE06+D3", "program": "our DFT code", "run_in": "HSE06+D3", "as_run": ["Our DFT code calculated the vibrations at Γ by perturbation theory in HSE06+D3, for the relaxed crystal."], "in_general": "The harmonic frequencies at the zone centre of the primitive cell are calculated in the ground state's own method and magnetic order, for a metal or an insulator. They leave out the longitudinal shift, anharmonicity and the rest of the zone, so they can't show that a crystal is stable. Against 15 or more crystals' measurements, r²SCAN's and HSE06's highest frequency was typically 2 or 3% off, more if soft. Our DFT code gives the force constants, or VASP the forces on displaced atoms, from which our own scripts take them. The scripts impose the crystal's symmetry and the acoustic sum rule, and find the modes.", "caveats": ["Our PAW files hold the 4f electrons of Tm in the core, as those of a trivalent ion, so its 4f moments and levels are left out unless a method treats that shell by name."]}, "notes": ["Our DFT code calculated the vibrations at Γ by perturbation theory in HSE06+D3, for the relaxed crystal."], "values": {"lowest_optical_vibration_at_Γ_in_cm⁻¹": 116, "highest_vibration_at_Γ_without_the_longitudinal_shift_in_cm⁻¹": 1101}, "structure": {"origin_choice": 2, "cell": {"a": 6.762, "c": 5.919}, "sites": [["Tm", "4a", 0, 0.75, 0.125], ["P", "4b", 0, 0.25, 0.375], ["O", "16h", 0, 0.0733, 0.2128]], "relaxed_in": "HSE06+D3", "starting_structure": "a measured one from the Crystallography Open Database"}, "notes_on_the_results": {"notes": ["Optical vibrations at Γ in cm⁻¹, each with the element that has the largest share of its kinetic energy: 116 (100% O), 137 (×2, 79% Tm), 144 (95% Tm), 189 (×2, 78% O), 208 (×2, 49% O), 240 (100% O), 270 (55% O), 309 (×2, 71% O), 319 (66% O), 329 (100% O), 348 (×2, 96% O), 428 (100% O), 492 (100% O), 520 (×2, 71% O), 570 (100% O), 587 (×2, 78% O), 642 (65% O), 669 (71% O), 1019 (100% O), 1025 (×2, 59% O), 1035 (100% O), 1058 (×2, 60% O), 1099 (56% O), 1101 (61% O). In a polar crystal these are the transverse frequencies.", "Each element's frequency in cm⁻¹, if one of its atoms moved in every primitive cell, all in step, with the other atoms held, as a root mean square over sites and directions: Tm 157, P 757 and O 617. The root mean square of all the frequencies at Γ, with the three acoustic ones as zero, is 594 cm⁻¹."]}, "run_times": {"this_calculation": ["Our DFT code, HSE06+D3 DFPT Γ-point phonons with their ground state (12 atoms, 4×4×4 k-mesh): 9.0 min on 16 vCPUs (Intel Xeon)."]}}